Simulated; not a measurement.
{"formula": "NiInS2", "space_group": "Cc", "property": "plasma frequency and Fermi velocity", "method": {"name": "r²SCAN", "program": "The DFT code and BoltzTraP2 26.3.1", "known_error": "In our tests on 28 metals, its plasma frequencies missed the measured ones by 13% in the median and were mostly too high, most of all in the magnets Fe and FeSn, at 1.7 and 2.6 times the measured."}, "notes": ["BoltzTraP2 interpolated the bands from 944 irreducible k-points. The sums over the Fermi surface are at 300 K, without spin–orbit coupling. The plasma frequency is Drude's, unscreened. All electrons are taken to have one mean free path λ, which isn't calculated. Correlations that make electrons heavier are left out.", "These are the figures of the magnetic order that is given, and can change much with that order.", "The remaining notes are on the crystal's structure and ground state.", "Without a U, r²SCAN can turn an insulating sulfide or selenide with moments into a metal, as r²SCAN did GaV₄S₈ in our tests, though most such metals had no gap in HSE06 either.", "r²SCAN can give a metal moments that are too large, or that the real one lacks, and can choose the wrong order."], "caution": "Some of these results are doubtful; see the notes after them.", "structure": {"cell": {"a": 7.892, "b": 7.665, "c": 6.664, "beta": 125.18}, "sites": [["Ni", "4a", 0, 0.1134, 0], ["In", "4a", 0.0093, 0.3771, 0.5014], ["S", "4a", 0.1221, 0.1101, 0.7673], ["S", "4a", 0.1542, 0.348, 0.2521]], "relaxed_in": "r²SCAN", "starting_structure": "a calculated one from the Alexandria database"}, "values": {"plasma_frequency_eV": 0.7, "rms_fermi_velocity_1e5_m_per_s": 1.43, "resistivity_times_mean_free_path_1e-16_ohm_m2": 165, "lowest_plasma_frequency_eV": 0.58, "highest_plasma_frequency_eV": 0.81, "resistivity_times_mean_free_path_along_best_axis_1e-16_ohm_m2": 131, "resistivity_times_mean_free_path_along_worst_axis_1e-16_ohm_m2": 210, "spin_polarisation_of_current_percent": -64}, "ground_state": {"method": "r²SCAN", "program": "dft", "energy_above_hull_meV_per_atom": 84, "magnetic_order": "ferromagnetic"}, "notes_on_the_results": {"notes": ["The plasma frequency is 0.81 eV at 17° from the normal to the bc plane, 0.70 at 17° from c and 0.58 along b, with a root mean square of 0.70.", "The resistivity times λ is 131 × 10⁻¹⁶ Ω m² at 5° from the normal to the bc plane, 173 at 5° from c and 210 along b, with a harmonic mean of 165.", "The mean plasma frequency is 0.30 eV for the majority spin and 0.64 eV for the minority spin, which add in squares. In these sums the two spins have 0.00 and 0.19 states per eV and atom. With one relaxation time, the current's spin polarisation is 64%, in favour of the minority spin.", "In this method it has few carriers, whose number rests on a slight overlap of the bands, so these figures are only rough.", "The remaining notes are on the crystal's structure and ground state.", "The crystal's relaxation began in space group I-42d with 8 atoms in the primitive cell, and didn't keep that symmetry."]}, "run_times": {"this_property": ["r²SCAN single point with band energies, 5 runs (8 atoms, 600 k-points, spin-polarised): from 37 s (bands at 128 k-points) to 62 s (bands at 320 k-points) on 16 vCPUs (AMD EPYC), summing to 4.2 min.", "BoltzTraP2, band interpolation and Boltzmann transport, 3 runs (8 atoms, 7 bands): from 3 s (128 irreducible k-points) to 6 s (944 irreducible k-points) on 4 vCPUs (AMD EPYC), summing to 12 s.", "Together these used 68 vCPU-minutes."]}}